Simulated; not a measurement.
{"formula": "Bi2MnCrO6", "space_group": "P1", "property": "surface energy and band edges", "of": {"face": "(1 -1 0)", "terminations": ["2 O, with 2 Bi at 0.22 Å beneath it as cut", "O, with O at 0.08 Å and MnCr at 0.22 Å beneath it as cut"]}, "method": {"name": "r²SCAN+U (U = 1.7 eV on Mn and 1 eV on Cr) on a slab", "program": "dft"}, "notes": ["The cut breaks 6.2 Bi–O (2.36 to 2.42 Å), 3.1 Cr–O (1.98 Å) and 3.1 Mn–O (1.93 Å) bonds per nm², for the two new faces together.", "The slab's two sides differ, so its energy and stress are their means, and any pair of numbers is in the order of the terminations.", "With a U, the d or f electrons at a face may have several states, and no other was sought.", "The slab is bare and stoichiometric. A learned potential (PET-OMat) chose its cut.", "The values leave out spin–orbit coupling.", "The remaining notes are on the crystal's structure and ground state.", "In our tests on oxides, the gap in r²SCAN with a U missed measured ones by 0.5 eV on average, and was about as often too wide as too narrow.", "r²SCAN+U can choose the wrong magnetic order, or give one to a crystal that really has none."], "caution": "Some of these results are doubtful; see the notes after them.", "values": {"mean_surface_energy_J_per_m2": null, "ionisation_energy_eV": null, "electron_affinity_eV": null}, "structure": {"cell": {"a": 5.392, "b": 5.451, "c": 5.637, "alpha": 118.69, "beta": 117.7, "gamma": 90.14}, "sites": [["Bi", "1a", 0, 0, 0], ["Bi", "1a", 0.4858, 0.5043, 0.0018], ["Mn", "1a", 0.7693, 0.3329, 0.5554], ["Cr", "1a", 0.2806, 0.8421, 0.5664], ["O", "1a", 0.0765, 0.1501, 0.5602], ["O", "1a", 0.1155, 0.6424, 0.1063], ["O", "1a", 0.4506, 0.1083, 0.0492], ["O", "1a", 0.5474, 0.6088, 0.6616], ["O", "1a", 0.6112, 0.1161, 0.6637], ["O", "1a", 0.9645, 0.6384, 0.5547]], "relaxed_in": "r²SCAN+U (U = 1.7 eV on Mn and 1 eV on Cr)", "starting_structure": "a calculated one from the Alexandria database", "slab": {"atoms": 50, "thickness_A": 19.2, "surface_cell": {"a": 5.64, "b": 5.71, "gamma": 95.2}}}, "ground_state": {"method": "r²SCAN+U", "program": "dft", "energy_above_hull_meV_per_atom": 41, "magnetic_order": "ferromagnetic"}, "notes_on_the_results": {"notes": ["As cut, the slab seems to have an electric field inside, from a polar cut or from charge that passes between its sides, and it wasn't relaxed. Another termination of this face needn't have one. Such a field tilts a slab's levels, and makes its energy depend on its thickness. So its figures are unreliable, and none is given as a value."], "on_the_method": {"known_error": "None applies, since it gives no value."}}, "run_times": {"this_property": ["The learned potential PET-OMat, first guess at the structure, which DFT may not use (10 atoms): 8 s on 4 vCPUs (Intel Xeon).", "The learned potential PET-OMat, screening and relaxations of candidate slabs, 5 runs (at most 96 atoms): from 79 s (1 face) to 6.3 min (12 faces) on 16 vCPUs, summing to 13 min.", "r²SCAN+U single point, 26 runs (spin-polarised): from 12 s (10 atoms, 225 k-points) to 7.7 min (50 atoms, 110 k-points, cell with vacuum) on 16 vCPUs, summing to 62 min.", "r²SCAN+U relaxation in a fixed cell, 7 runs (spin-polarised): from 24 s (10 atoms, 240 k-points, 6 steps) to 4.5 min (50 atoms, 49 k-points, cell with vacuum, 5 steps) on 16 vCPUs (AMD EPYC), summing to 14 min.", "r²SCAN+U single point with band energies, 3 runs (spin-polarised): from 10 s (10 atoms, 175 k-points, bands at 1 k-point) to 7.1 min (50 atoms, 110 k-points, bands at 38 k-points, cell with vacuum) on 16 vCPUs (AMD EPYC), summing to 11 min.", "r²SCAN+U single point with band energies (10 atoms, 4×4×4 k-mesh, bands at 1 k-point, spin-polarised): 22 s on 4 vCPUs (AMD EPYC).", "HSE06 single point with band energies (10 atoms, 4×4×4 k-mesh, bands at 2 k-points, spin-polarised): 48 s on 16 vCPUs (AMD EPYC).", "HSE06 single point, 2 runs (spin-polarised, cell with vacuum): 30 min (30 atoms, 16 k-points) and 40 min (40 atoms, 9 k-points) on 16 vCPUs (AMD EPYC).", "Together these used 46 vCPU-hours.", "These runs were for 5 cuts of its faces together."]}}